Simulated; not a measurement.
{"formula": "Zn3InGaO6", "space_group": "R3m", "property": "Seebeck coefficient against doping and temperature", "of": {"carriers": "electrons"}, "method": {"name": "Boltzmann equation at a constant relaxation time, on HSE06's bands with spin–orbit coupling, as our own script fitted them to its levels and r²SCAN's", "program": "The DFT code and BoltzTraP2 26.3.1", "known_error": "In our only tests with gaps over 1 eV in r²SCAN, on three oxides and TiCoSb, whose gaps reach 2.2 eV, it fell short of all 14 measured coefficients, typically by a third. Our checks add no k-points between the lines that a note describes, so a value can occasionally be off by several times what they show, above all where many bands cross near an edge, as in a supercell."}, "notes": ["Each mass is that of one parabolic band with as many electrons and the same conductivity or Seebeck coefficient.", "The values without an axis are for grains of all orientations side by side.", "While one sign of carrier conducts, the coefficient depends on how the relaxation time changes with energy, and not on its length. The second set of values has scattering in proportion to the density of states, which in doped crystals missed measurements by more, nearly always falling short, and sometimes had the wrong sign.", "The highest power factor is sought among the dopings of 10¹⁷ to 10²¹ per cm³ that give the coefficient the carriers' own sign, and leave the Fermi level within 0.5 eV of the gap.", "Doping only moves the Fermi level in the static crystal's bands, which is crude at 10²¹ per cm³. Phonon drag and polarons are left out, and whether the crystal can be so doped or so heated isn't calculated.", "The remaining notes are on the crystal's structure and ground state.", "The gap of an oxide of Zn, Cd, In or tetravalent Sn in r²SCAN is often half the real one."], "caution": "Some of these results are doubtful; see the notes after them.", "values": {"net_doping_per_cm3": [1e+18, 1e+19, 1e+20, 1e+21], "seebeck_coefficient_microvolt_per_K": {"300 K": [-318, -139, -37, null], "600 K": [-408, -217, -72, null], "900 K": [-461, -267, -102, null]}, "seebeck_coefficient_with_scattering_by_density_of_states_microvolt_per_K": {"300 K": [-274, -103, -20, null], "600 K": [-360, -172, -42, null], "900 K": [-411, -218, -64, null]}, "seebeck_coefficient_by_axis_microvolt_per_K": {"a": {"300 K": [-318, -139, -37, null], "600 K": [-408, -217, -73, null], "900 K": [-462, -268, -104, null]}, "c": {"300 K": [-318, -139, -37, null], "600 K": [-407, -217, -70, null], "900 K": [-460, -265, -98, null]}}, "conductivity_over_relaxation_time_1e18_per_ohm_m_s": {"300 K": [0.11, 1.1, 9.6, null], "600 K": [0.1, 1.0, 9.5, null], "900 K": [0.1, 1.0, 9.3, null]}, "conductivity_over_relaxation_time_by_axis_1e18_per_ohm_m_s": {"a": {"300 K": [0.11, 1.1, 9.6, null], "600 K": [0.1, 1.0, 9.5, null], "900 K": [0.1, 1.0, 9.3, null]}, "c": {"300 K": [0.11, 1.1, 9.6, null], "600 K": [0.11, 1.0, 9.5, null], "900 K": [0.1, 1.0, 9.2, null]}}, "fermi_level_above_the_conduction_band_bottom_eV": {"300 K": [-0.03, 0.06, 0.29, null], "600 K": [-0.11, 0.02, 0.28, null], "900 K": [-0.22, -0.03, 0.27, null]}, "conductivity_mass_in_electron_masses": {"300 K": [0.26, 0.26, 0.29, null], "600 K": [0.27, 0.27, 0.3, null], "900 K": [0.28, 0.28, 0.3, null]}, "seebeck_mass_in_electron_masses": {"300 K": [0.25, 0.26, 0.27, null], "600 K": [0.26, 0.26, 0.27, null], "900 K": [0.26, 0.26, 0.27, null]}, "highest_power_factor_over_relaxation_time_1e10_W_per_m_K2_s": {"300 K": 2.1, "600 K": 5.7, "900 K": 10}, "doping_at_that_power_factor_per_cm3": {"300 K": 1e+19, "600 K": 3e+19, "900 K": 6e+19}, "seebeck_coefficient_at_that_power_factor_microvolt_per_K": {"300 K": -132, "600 K": -132, "900 K": -137}, "gap_of_these_bands_eV": 2.79}, "structure": {"cell": {"a": 3.288, "c": 41.393}, "sites": [["Zn", "3a", 0, 0, 0], ["Zn", "3a", 0, 0, 0.1243], ["Zn", "3a", 0, 0, 0.5197], ["In", "3a", 0, 0, 0.2599], ["Ga", "3a", 0, 0, 0.3955], ["O", "3a", 0, 0, 0.0624], ["O", "3a", 0, 0, 0.1719], ["O", "3a", 0, 0, 0.3481], ["O", "3a", 0, 0, 0.4431], ["O", "3a", 0, 0, 0.5671], ["O", "3a", 0, 0, 0.9528]], "relaxed_in": "r²SCAN", "starting_structure": "a calculated one from the Materials Project"}, "ground_state": {"method": "r²SCAN", "program": "dft", "energy_above_hull_meV_per_atom": 14, "magnetic_order": "none"}, "notes_on_the_results": {"notes": ["The bands are r²SCAN's, corrected by a fit to HSE06's own levels at 51 k-points. Near the edges the fit misses a point that is left out of it by about 4 meV, on average.", "The bands have a gap of 2.79 eV, against a gap of 1.54 eV in r²SCAN with spin–orbit coupling.", "The sums count the calculated bands' states within 1.2 eV of the band edges, with BoltzTraP2's limit on the Fermi function's argument (fd._FD_XMAX) set to 60. For the second set, our script finds the mean squared velocity at each energy in bins of 0.005 meV, on up to eight randomly shifted k-meshes.", "BoltzTraP2 interpolated the bands from 798 k-points that symmetry leaves distinct, and misses further points near the edges by about 1 meV. The crystal's lattice planes lie up to 13.8 Å apart, so each k-point near a band edge was put on a line of 16 across the zone, at right angles to those planes. As a check, the sums were repeated with lines of half as many, and with a Fourier series that is smoother from one line to the next, each time with other random shifts. That changes the given tables of Seebeck coefficients and conductivities by 2% or less, with a coefficient's size taken as at least 86 μV/K and at most 500.", "A null Seebeck coefficient at one doping is where the Fermi level would lie over 0.5 eV beyond the gap, which wasn't calculated."]}, "run_times": {"this_property": ["r²SCAN+SOC single point with band energies, 9 runs (11 atoms, 100 k-points): from 11 s (bands at 9 k-points) to 60 s (bands at 144 k-points) on 16 vCPUs, summing to 3.8 min.", "r²SCAN+SOC single point with band energies (11 atoms, 100 k-points, bands at 5 k-points): 29 s on 4 vCPUs (AMD EPYC).", "Gaussian-process model of a hybrid's correction to the bands, 3 runs: 1 to 2 s each on 4 vCPUs (Intel Xeon), summing to 4 s.", "HSE06+SOC single point with band energies, 2 runs (11 atoms, 25 k-points, light settings): 1.8 min (bands at 20 k-points) and 2.5 min (bands at 26 k-points) on 16 vCPUs (AMD EPYC).", "BoltzTraP2, band interpolation and Boltzmann transport, 3 runs (11 atoms, 22 bands): from 34 s (406 irreducible k-points) to 69 s (798 irreducible k-points) on 4 vCPUs (AMD EPYC), summing to 2.6 min.", "Together these used 2.4 vCPU-hours."]}}